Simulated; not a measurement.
{"formula": "K2Cu(SeO4)2", "space_group": "P-1", "property": "refractive index and optical absorption", "method": {"name": "r²SCAN by independent particles, moved to HSE06's gap, without excitons, local fields, phonons or spin–orbit coupling", "program": "dft", "known_error": "We have no test on magnets, and in our tests on 54 other crystals with direct gaps over 1.2 eV, it missed the refractive index measured below the gap by 3% on average."}, "notes": ["In a magnet one shift for all transitions is crude, and those within an ion's own shell, which colour many such crystals, are missing.", "The onsets share the error of HSE06's gap. In our tests on nine magnetic oxides of copper, HSE06's gap was always wider than the measured one, by 1.4 eV on average.", "Coordinates of k are in the reciprocal axes of the conventional cell.", "The remaining notes are on the crystal's structure and ground state.", "r²SCAN can choose the wrong magnetic order, or give one to a crystal that really has none."], "caution": "The crystal's structure or ground state is in some doubt; see the notes after the results.", "structure": {"cell": {"a": 4.942, "b": 6.683, "c": 7.574, "alpha": 74.81, "beta": 86.51, "gamma": 74.44}, "sites": [["K", "2i", 0.2869, 0.3116, 0.3145], ["Cu", "1a", 0, 0, 0], ["Se", "2i", 0.4039, 0.2548, 0.7954], ["O", "2i", 0.2353, 0.1916, 0.9932], ["O", "2i", 0.2697, 0.504, 0.6859], ["O", "2i", 0.2691, 0.7553, 0.1473], ["O", "2i", 0.3925, 0.0885, 0.6749]], "relaxed_in": "r²SCAN", "starting_structure": "a guess, made by putting other elements into another crystal's structure, and relaxing or resizing it with learned potentials"}, "values": {"refractive_index_at_long_wavelengths": 1.58, "electronic_permittivity": 2.49, "refractive_index_at_589_nm": 1.6, "refractive_index_at_589_nm_by_polarisation": {"at 27° from c": 1.54, "at 25° from b": 1.62, "at 36° from a": 1.63}, "birefringence_at_long_wavelengths": 0.079, "birefringence_at_589_nm": 0.09, "abbe_number": 45, "onset_of_direct_absorption_at_1_per_μm_eV": 4.68, "onset_above_band_gap_eV": 0.58, "onset_of_direct_absorption_at_10_per_μm_eV": 5.17, "direct_absorption_at_589_nm_per_μm": 0, "efficiency_of_an_ideal_solar_cell_0.5_μm_thick_by_direct_absorption_percent": 0.0}, "ground_state": {"method": "r²SCAN", "program": "dft", "energy_above_hull_meV_per_atom": 0, "magnetic_order": "ferromagnetic", "kind_of_order_is_decided_in_this_method": false}, "notes_on_the_results": {"notes": ["Every transition is moved up by 2.28 eV, which makes the least direct gap 4.63 eV, as in HSE06. The band gap in HSE06 is 4.10 eV, and without a phonon or the flip of a spin nothing is absorbed between the two.", "The transition across r²SCAN's least direct gap, at the zone-boundary point k = (0.5, 0.5, 0), is forbidden or nearly so: its Kane energy 2|p|²/m is under 0.01 eV. No transition at that point up to 3.0 eV higher has a mean Kane energy of 1 eV.", "Some polarisation reaches 1 per μm at 4.65 eV, and at 7.27 eV all of them do, a spread of 2.62 eV. The first polarisation lies at 6° from a and the last at 34° from c, 81° apart. In between, the strongest absorption falls back to 1.3 per μm, at 4.91 eV.", "Up to 12 eV, the mean ε₂, smoothed by 0.1 eV, has 5 peaks, of which the lowest in energy and the most prominent are 0.98 at 5.3 eV, 0.68 at 6.4 eV, 1.6 at 8.6 eV and 2.3 at 11.3 eV.", "The remaining notes are on the crystal's structure and ground state.", "The magnetic order is undecided, since the lowest states are too close to rank with confidence.", "The gap depends on the order: in r²SCAN and on the same k-points, another state, with opposed spins and no net moment, has a gap that is 0.13 eV wider.", "Without a U, the gap in r²SCAN of a compound with moments on an open d shell can be several times too narrow."]}, "run_times": {"this_property": ["HSE06 single point with band energies (13 atoms, 40 k-points, bands at 6 k-points, spin-polarised): 53 s on 16 vCPUs (Intel Xeon).", "r²SCAN single point with independent-particle optics (13 atoms, 192 k-points, 106 bands, k·p interpolation between the k-points, spin-polarised): 74 s on 16 vCPUs (Intel Xeon).", "r²SCAN single point with independent-particle optics (13 atoms, 192 k-points, 1 k-point for the optics, 21 empty bands, spin-polarised): 41 s on 16 vCPUs (Intel Xeon).", "Together these used 45 vCPU-minutes."]}}